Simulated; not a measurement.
{"series": "added H, on bare Pd(100)", "what_changes": "the coverage", "about": "These values are gathered from the members' own records, and the series may have further members that aren't given here. A pair of members is compared in the methods that have both. The methods disagree on it if two put it in opposite orders, each by more than any stated margin, and it's otherwise too close to tell if one is within that margin. Signs are counted likewise. A percentage is null where the mean size is within the margin. Agreement between methods doesn't show that they're right.", "quantities": [{"quantity": "the mean energy of 1/2 H₂(g) → H(surface), in eV", "methods_and_checks": ["r²SCAN+rVV10, on the lowest structures that a search on learned potentials and DFT's relaxations found. A mean or a change counts from the starting surface. RPBE and rev-vdW-DF2 are single points on the r²SCAN+rVV10 structures and lattice, and of those only rev-vdW-DF2 has dispersion. The cell keeps the untreated lattice, so a modified layer can be strained. Energies have no zero-point, thermal or spin–orbit terms, and none is a barrier. Against measurements, r²SCAN+rVV10 overbound atoms on metals by a mean 12% of their bonds (28% for halogens), where RPBE erred by 5%, and its shifts of levels were off by 38%. Both missed our marks."], "members": [{"member": "0.8 per nm², or 1/16 for each (1×1) cell of the unreconstructed face", "note": "The added atoms lie on the surface, and break none of its back bonds. Its own record lists a doubt.", "r²SCAN+rVV10": -0.57, "RPBE": -0.29, "rev-vdW-DF2": -0.47}, {"member": "3.3 per nm², or 1/4 for each (1×1) cell of the unreconstructed face", "note": "The added atoms lie on the surface, and break none of its back bonds. Its own record lists a doubt.", "r²SCAN+rVV10": -0.57, "RPBE": -0.32, "rev-vdW-DF2": -0.48}, {"member": "6.6 per nm², or 1/2 for each (1×1) cell of the unreconstructed face", "note": "The added atoms lie on the surface, and break none of its back bonds. Its own record lists a doubt.", "r²SCAN+rVV10": -0.6, "RPBE": -0.34, "rev-vdW-DF2": -0.49}, {"member": "9.9 per nm², or 3/4 for each (1×1) cell of the unreconstructed face", "note": "The added atoms lie on the surface, and break none of its back bonds. Its own record lists a doubt.", "r²SCAN+rVV10": -0.57, "RPBE": -0.32, "rev-vdW-DF2": -0.47}, {"member": "13.2 per nm², or 1 for each (1×1) cell of the unreconstructed face", "note": "The added atoms lie on the surface, and break none of its back bonds. Its own record lists a doubt.", "r²SCAN+rVV10": -0.58, "RPBE": -0.32, "rev-vdW-DF2": -0.47}, {"member": "19.8 per nm², or 3/2 for each (1×1) cell of the unreconstructed face", "note": "Back bonds broken in the cell: 0. Added atoms that lie beneath a neighbour: 4. A structure with no broken back bond, and no added atom beneath a neighbour, is within 0.01 eV for each added atom, which is too near to rank. Its own record lists a doubt.", "r²SCAN+rVV10": -0.42, "RPBE": -0.2, "rev-vdW-DF2": -0.34}, {"member": "26.4 per nm², or 2 for each (1×1) cell of the unreconstructed face", "note": "Back bonds broken in the cell: 0. Added atoms that lie beneath a neighbour: 12. Its own record lists a doubt.", "r²SCAN+rVV10": -0.38, "RPBE": -0.17, "rev-vdW-DF2": -0.3}], "agreement": {"margin": 0.03, "all methods": {"on_each_member's_sign": {"agree": 7, "disagree": 0}, "on_each_pair's_order": {"agree": 10, "disagree": 0, "too_close_to_tell": 11}}, "RPBE against r²SCAN+rVV10": {"on_each_member's_sign": {"agree": 7, "disagree": 0}, "on_each_pair's_order": {"agree": 10, "disagree": 0, "too_close_to_tell": 11}, "mean_difference": 0.247, "mean_absolute_difference_as_percent_of_the_mean_size": 46.9, "mean_absolute_difference_in_changes_between_members_as_percent_of_their_mean_size": 30.6}, "rev-vdW-DF2 against r²SCAN+rVV10": {"on_each_member's_sign": {"agree": 7, "disagree": 0}, "on_each_pair's_order": {"agree": 11, "disagree": 0, "too_close_to_tell": 10}, "mean_difference": 0.0957, "mean_absolute_difference_as_percent_of_the_mean_size": 18.2, "mean_absolute_difference_in_changes_between_members_as_percent_of_their_mean_size": 16.3}}}, {"quantity": "the change of the work function, in eV", "methods_and_checks": [{"for": ["0.8 per nm², or 1/16 for each (1×1) cell of the unreconstructed face", "3.3 per nm², or 1/4 for each (1×1) cell of the unreconstructed face", "6.6 per nm², or 1/2 for each (1×1) cell of the unreconstructed face", "9.9 per nm², or 3/4 for each (1×1) cell of the unreconstructed face", "13.2 per nm², or 1 for each (1×1) cell of the unreconstructed face"], "about": "r²SCAN+rVV10, on the lowest structures that a search on learned potentials and DFT's relaxations found. A mean or a change counts from the starting surface. RPBE and rev-vdW-DF2 are single points on the r²SCAN+rVV10 structures and lattice, and of those only rev-vdW-DF2 has dispersion. The cell keeps the untreated lattice, so a modified layer can be strained. Energies have no zero-point, thermal or spin–orbit terms, and none is a barrier. Against measurements, r²SCAN+rVV10 overbound atoms on metals by a mean 12% of their bonds (28% for halogens), where RPBE erred by 5%, and its shifts of levels were off by 38%. Both missed our marks."}, {"for": ["19.8 per nm², or 3/2 for each (1×1) cell of the unreconstructed face", "26.4 per nm², or 2 for each (1×1) cell of the unreconstructed face"], "about": "r²SCAN+rVV10, on the lowest structures that a search on learned potentials and DFT's relaxations found. A mean or a change counts from the starting surface. RPBE and rev-vdW-DF2 are single points on the r²SCAN+rVV10 structures and lattice, and of those only rev-vdW-DF2 has dispersion. The cell keeps the untreated lattice, so a modified layer can be strained. Energies have no zero-point, thermal or spin–orbit terms, and none is a barrier. Against measurements, r²SCAN+rVV10 overbound atoms on metals by a mean 12% of their bonds (28% for halogens), where RPBE erred by 5%, and its shifts of levels were off by 38%. Both missed our marks. A rebuilt layer's shift of levels depends on the structure that its search ended in, which all the methods share. In 76 such layers a second search moved it by a mean 22% (0.24 eV) in r²SCAN+rVV10, and by up to 2 eV, with a change of sign. It moved 78 plain overlayers' shifts by a mean 4%, and seven of those by 0.05 to 0.5 eV."}], "members": [{"member": "0.8 per nm², or 1/16 for each (1×1) cell of the unreconstructed face", "note": "Its own record lists a doubt.", "r²SCAN+rVV10": 0.05, "RPBE": 0.04, "rev-vdW-DF2": 0.04}, {"member": "3.3 per nm², or 1/4 for each (1×1) cell of the unreconstructed face", "note": "Its own record lists a doubt.", "r²SCAN+rVV10": 0.2, "RPBE": 0.18, "rev-vdW-DF2": 0.15}, {"member": "6.6 per nm², or 1/2 for each (1×1) cell of the unreconstructed face", "note": "Its own record lists a doubt.", "r²SCAN+rVV10": 0.15, "RPBE": 0.11, "rev-vdW-DF2": 0.1}, {"member": "9.9 per nm², or 3/4 for each (1×1) cell of the unreconstructed face", "note": "Its own record lists a doubt.", "r²SCAN+rVV10": 0.19, "RPBE": 0.14, "rev-vdW-DF2": 0.12}, {"member": "13.2 per nm², or 1 for each (1×1) cell of the unreconstructed face", "note": "Its own record lists a doubt.", "r²SCAN+rVV10": 0.2, "RPBE": 0.15, "rev-vdW-DF2": 0.12}, {"member": "19.8 per nm², or 3/2 for each (1×1) cell of the unreconstructed face", "note": "Its own record lists a doubt.", "r²SCAN+rVV10": 0.21, "RPBE": 0.15, "rev-vdW-DF2": 0.13}, {"member": "26.4 per nm², or 2 for each (1×1) cell of the unreconstructed face", "note": "Its own record lists a doubt.", "r²SCAN+rVV10": 0.18, "RPBE": 0.13, "rev-vdW-DF2": 0.1}], "agreement": {"margin": 0.03, "all methods": {"on_each_member's_sign": {"agree": 7, "disagree": 0}, "on_each_pair's_order": {"agree": 7, "disagree": 0, "too_close_to_tell": 14}}, "RPBE against r²SCAN+rVV10": {"on_each_member's_sign": {"agree": 7, "disagree": 0}, "on_each_pair's_order": {"agree": 9, "disagree": 0, "too_close_to_tell": 12}, "mean_difference": -0.04, "mean_absolute_difference_as_percent_of_the_mean_size": 23.7, "mean_absolute_difference_in_changes_between_members_as_percent_of_their_mean_size": 36.7}, "rev-vdW-DF2 against r²SCAN+rVV10": {"on_each_member's_sign": {"agree": 7, "disagree": 0}, "on_each_pair's_order": {"agree": 7, "disagree": 0, "too_close_to_tell": 14}, "mean_difference": -0.06, "mean_absolute_difference_as_percent_of_the_mean_size": 35.6, "mean_absolute_difference_in_changes_between_members_as_percent_of_their_mean_size": 50.0}}}, {"quantity": "the energy to take off Pd(g), in eV", "methods_and_checks": ["r²SCAN+rVV10. Each value is one local removal from the lowest structure that a search found, with ligands from within 5 Å. What stays behind was only relaxed, so a value is an upper bound, and can jump by several eV between members with the atom that was within reach and how well its hole heals. All the methods share those structures, so their agreement doesn't make such a jump a trend in etching. None has been checked against a measurement. RPBE and rev-vdW-DF2 are single points on the r²SCAN+rVV10 structures and lattice, and of those only rev-vdW-DF2 has dispersion. The cell keeps the untreated lattice, so a modified layer can be strained. Energies have no zero-point, thermal or spin–orbit terms, and none is a barrier."], "members": [{"member": "0.8 per nm², or 1/16 for each (1×1) cell of the unreconstructed face", "note": "Bonds cut: 8 Pd–Pd and 1 Pd–H. Its own record lists a doubt.", "r²SCAN+rVV10": 5.05, "RPBE": 3.51, "rev-vdW-DF2": 4.62}, {"member": "3.3 per nm², or 1/4 for each (1×1) cell of the unreconstructed face", "note": "Bonds cut: 8 Pd–Pd and 1 Pd–H. Its own record lists a doubt.", "r²SCAN+rVV10": 5.07, "RPBE": 3.61, "rev-vdW-DF2": 4.66}, {"member": "6.6 per nm², or 1/2 for each (1×1) cell of the unreconstructed face", "note": "Bonds cut: 8 Pd–Pd and 2 Pd–H. Its own record lists a doubt.", "r²SCAN+rVV10": 5.08, "RPBE": 3.54, "rev-vdW-DF2": 4.63}, {"member": "9.9 per nm², or 3/4 for each (1×1) cell of the unreconstructed face", "note": "Bonds cut: 8 Pd–Pd and 4 Pd–H. Its own record lists a doubt.", "r²SCAN+rVV10": 5.11, "RPBE": 3.57, "rev-vdW-DF2": 4.64}, {"member": "13.2 per nm², or 1 for each (1×1) cell of the unreconstructed face", "note": "Bonds cut: 8 Pd–Pd and 4 Pd–H. Its own record lists a doubt.", "r²SCAN+rVV10": 5.08, "RPBE": 3.53, "rev-vdW-DF2": 4.6}, {"member": "19.8 per nm², or 3/2 for each (1×1) cell of the unreconstructed face", "note": "Bonds cut: 8 Pd–Pd and 4 Pd–H. Its own record lists a doubt.", "r²SCAN+rVV10": 4.89, "RPBE": 3.42, "rev-vdW-DF2": 4.46}, {"member": "26.4 per nm², or 2 for each (1×1) cell of the unreconstructed face", "note": "Bonds cut: 8 Pd–Pd and 4 Pd–H. Its own record lists a doubt.", "r²SCAN+rVV10": 4.98, "RPBE": 3.52, "rev-vdW-DF2": 4.55}], "agreement": {"margin": 0.03, "all methods": {"on_each_member's_sign": {"agree": 7, "disagree": 0}, "on_each_pair's_order": {"agree": 8, "disagree": 1, "too_close_to_tell": 12}}, "RPBE against r²SCAN+rVV10": {"on_each_member's_sign": {"agree": 7, "disagree": 0}, "on_each_pair's_order": {"agree": 9, "disagree": 1, "too_close_to_tell": 11}, "mean_difference": -1.51, "mean_absolute_difference_as_percent_of_the_mean_size": 29.9, "mean_absolute_difference_in_changes_between_members_as_percent_of_their_mean_size": 56.2}, "rev-vdW-DF2 against r²SCAN+rVV10": {"on_each_member's_sign": {"agree": 7, "disagree": 0}, "on_each_pair's_order": {"agree": 11, "disagree": 0, "too_close_to_tell": 10}, "mean_difference": -0.443, "mean_absolute_difference_as_percent_of_the_mean_size": 8.8, "mean_absolute_difference_in_changes_between_members_as_percent_of_their_mean_size": 34.8}}}]}